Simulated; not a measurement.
{"formula": "Mg2Pd8In", "space_group": "C2/m", "property": "Bader charges", "method": {"name": "r²SCAN, with Bader's analysis of the density", "program": "our DFT code", "known_error": "In our tests on over 100 crystals, our DFT code's and VASP's mean charges of an element differed by 0.01 e in the median, and by about 0.3 e at most, in perchlorates, where our DFT code's match a calculation with all the electrons."}, "notes": ["Sites are numbered by element in the order of the structure's list, and are given only where an element's atoms differ by 0.05 e or more.", "A Bader charge is not an oxidation state: in a salt it's usually smaller, and in an alloy it also counts how the atoms share the space.", "Our own script averages the atoms' charges, and gives any maximum of the density on a bond between two like atoms of a non-metal or metalloid to those atoms.", "Electrons between the atoms, as in an electride, count as an atom's unless the density has a maximum there."], "values": {"mean_charges_e": {"Mg": 1.59, "Pd": -0.5, "In": 0.83}, "charges_of_unlike_sites_e": {"Pd1": -0.55, "Pd2": -0.53, "Pd3": -0.6, "Pd4": -0.33}, "mean_basin_volumes_Å3": {"Mg": 5.5, "Pd": 18.2, "In": 14.6}}, "structure": {"cell": {"a": 14.132, "b": 4.053, "c": 6.202, "beta": 105.5}, "sites": [["Mg", "4i", 0.2775, 0, 0.3472], ["Pd", "4i", 0.0956, 0, 0.4599], ["Pd", "4i", 0.1799, 0, 0.9133], ["Pd", "4i", 0.3567, 0, 0.8072], ["Pd", "4i", 0.4579, 0, 0.2751], ["In", "2a", 0, 0, 0]], "relaxed_in": "r²SCAN", "starting_structure": "a calculated one from the Alexandria database"}, "ground_state": {"method": "r²SCAN", "program": "our DFT code", "energy_above_hull_meV_per_atom": 18, "magnetic_order": "none"}, "run_times": {"this_property": ["Our DFT code, r²SCAN single point with Bader charges (11 atoms, 576 k-points): 19 s on 16 vCPUs (AMD EPYC)."]}}